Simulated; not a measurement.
{"formula": "BaTiO3", "space_group": "P4mm", "property": "core-level binding energy in X-ray photoemission", "of": {"line": "Ba 3d5/2"}, "method": {"name": "HSE06 without the valence electrons' spin–orbit coupling, with a core electron taken out of one atom in a supercell of 80 atoms, and the valence electrons relaxed (ΔSCF)", "program": "dft", "known_error": "In our tests without moments, this calculation in HSE06 put 15 measured lines of elements past Ti too low by 0.4 to 2.8 eV, and in our runs it put the 3d lines of Ba and Cs about 5 eV below estimates that add r²SCAN's shift to the metal's measured line, so only differences between one element's crystals should be set against measurements."}, "notes": ["The hole leaves the supercell charged. The DFT code adds 0.38 eV for its periodic images, with the electrons' permittivity of 5.0 to 5.7 that it gives in r²SCAN.", "Counted from the valence band's top, an energy tells as much of that top as of the atom's charge, and a spectrum that is counted from the Fermi level would lie higher.", "The energies are the calculation's own, with no measured line to set their scale. In the supercell, the DFT code's search for a lower state of the electrons was off. Satellites, vibrations and surfaces are left out.", "The remaining notes are on the crystal's structure and ground state.", "The gap in r²SCAN is typically 20 to 30% too narrow, by our tests."], "values": {"binding_energy_from_the_valence_band_top_eV": 772.6, "counted_from": "the valence band's top"}, "structure": {"cell": {"a": 3.972, "c": 4.113}, "sites": [["Ba", "1a", 0, 0, 0], ["Ti", "1b", 0.5, 0.5, 0.4819], ["O", "1b", 0.5, 0.5, 0.0391], ["O", "2c", 0.5, 0, 0.5222]], "relaxed_in": "r²SCAN", "starting_structure": "a measured one from the Crystallography Open Database"}, "ground_state": {"method": "r²SCAN", "program": "dft", "energy_above_hull_meV_per_atom": 0, "magnetic_order": "none"}, "notes_on_the_results": {"notes": ["The same calculation in plain r²SCAN gives 776.24 eV. Part of that difference is the core's own, and alike in all of the element's crystals."]}, "run_times": {"this_property": ["HSE06 single point (5 atoms, 144 k-points): 6 s on 16 vCPUs (Intel Xeon).", "r²SCAN DFPT permittivity and Born charges with their ground state (5 atoms, 250 k-points, 250-point k-mesh for the density and further k-points of its own for the field's response): 17 s on 4 vCPUs (Intel Xeon).", "pydefect, image-charge correction: 3 s on 4 vCPUs (AMD EPYC).", "HSE06 ΔSCF core-level binding energy from a ground state and a spin-polarised core-hole run (80 atoms, 9 k-points): 29 min on 32 vCPUs (Intel Xeon).", "r²SCAN single point (5 atoms, 144 k-points): 9 s on 4 vCPUs (Intel Xeon).", "r²SCAN ΔSCF core-level binding energy from a ground state and a spin-polarised core-hole run (80 atoms, 9 k-points): 73 s on 16 vCPUs (Intel Xeon).", "Together these used 16 vCPU-hours."]}}